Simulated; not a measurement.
{"property": "capture of carriers at a defect's level", "host": "crystalline InGaZnO₄, with Ga and Zn ordered in rows", "formula": "InGaZnO4", "space_group": "P2/m", "defect": "Mg on a site of Zn next to a vacancy of Zn", "symbol": "Mg_Zn–v_Zn", "level": "(0/-1)", "method": "Every value is calculated by DFT, and not measured, in a plane-wave PAW program. The cell has 168 sites, on r²SCAN's lattice. Each charge's start came from a search of many sites, shapes and spins in r²SCAN and HSE06, on an earlier build. HSE06 relaxed those starts. To find two states that a downhill path joins, one charge's structure is then given the other charge and relaxed. There is no spin–orbit coupling, dispersion term, vibrational entropy or narrowing of the gap by vibrations.", "no_result_in_HSE06": "When the lowest Mg_Zn–v_Zn(0) was given an electron, it relaxed to a state 2.36 eV above the lowest Mg_Zn–v_Zn(-1). When the lowest Mg_Zn–v_Zn(-1) was given a hole, it relaxed to a state 1.65 eV above the lowest Mg_Zn–v_Zn(0). No two localised states with their level in the gap were obtained. So it has no curves, which doesn't show that the real defect lacks this level.", "run_times": ["HSE06 relaxation and search for lower electronic states in the DFT code, 4 runs (167 atoms): 25 to 78 s each on one H100."]}